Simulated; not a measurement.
{"formula": "SnNbF6", "space_group": "C2/m", "property": "lattice thermal conductivity", "of": {"temperature_K": 300}, "method": {"name": "harmonic phonons by finite displacements in r²SCAN", "program": "Our DFT code for the forces and phonopy 4.13 for the interpolation, with our own scripts for the force constants and sums", "known_error": "In our tests of r²SCAN, 11 of 136 crystals with a measured structure had an imaginary mode, and in 7 crystals whose lowest mode was at 20i to 73i cm⁻¹, VASP's lay within 9 cm⁻¹ of it."}, "notes": ["Wavevectors q are in the reciprocal axes of the conventional cell.", "The values leave out spin–orbit coupling.", "The remaining notes are on the crystal's structure and ground state.", "r²SCAN can choose the wrong magnetic order, or give one to a crystal that really has none."], "caution": "The crystal's structure or ground state is in some doubt; see the notes after the results.", "values": {"conductivity_W_per_m_K": null}, "structure": {"cell": {"a": 9.697, "b": 6.296, "c": 5.795, "beta": 121.13}, "sites": [["Sn", "2a", 0, 0, 0], ["Nb", "2d", 0, 0.5, 0.5], ["F", "4i", 0.2825, 0, 0.1632], ["F", "8j", 0.0557, 0.2699, 0.3298]], "relaxed_in": "r²SCAN", "starting_structure": "a calculated one from the Alexandria database"}, "ground_state": {"method": "r²SCAN", "program": "our DFT code", "energy_above_hull_meV_per_atom": 99, "magnetic_order": "ferromagnetic", "kind_of_order_is_decided_in_this_method": false}, "notes_on_the_results": {"notes": ["No conductivity was calculated, since the Boltzmann equation needs every phonon to be real.", "There are imaginary modes at 6 of the 6 wavevectors that were calculated. The lowest calculated mode is 271i cm⁻¹ at q = (0, 0, 1/2). It has 82% of its kinetic energy on F and 18% on Sn. F moves furthest. So the crystal, as calculated, would distort at 0 K.", "The remaining notes are on the crystal's structure and ground state.", "The crystal's relaxation began in space group Fm-3m with 8 atoms in the primitive cell, and didn't keep that symmetry.", "The magnetic order is undecided, since the lowest states are too close to rank with confidence.", "The gap depends on the order: in r²SCAN and on the same k-points, another state, with opposed spins and no net moment, has a gap that is 0.16 eV wider.", "Without a U, the gap in r²SCAN of a compound with moments on an open d shell can be several times too narrow."]}, "run_times": {"this_property": ["Our DFT code, r²SCAN single point, 69 runs (spin-polarised): from 13 s (8 atoms, 384 k-points) to 2.4 min (16 atoms, 192 k-points) on 16 vCPUs, summing to 64 min.", "Our DFT code, PBEsol+U single point, 3 runs (spin-polarised): from 14 s (8 atoms, 252 k-points) to 22 s (32 atoms, 16 k-points) on 4 vCPUs (AMD EPYC), summing to 53 s.", "Our DFT code, PBEsol+U single point (32 atoms, 72 k-points, spin-polarised): 24 s on 16 vCPUs (AMD EPYC).", "Our DFT code, PBEsol+U search for the lowest filling of the orbitals (32 atoms, 9 k-points, spin-polarised, light settings): 4.8 min on 4 vCPUs (AMD EPYC).", "Our DFT code, PBEsol+U relaxation, 2 runs (32 atoms, 16 k-points, spin-polarised): 13 s (2 steps) and 44 s (12 steps) on 16 vCPUs (AMD EPYC).", "Our DFT code, PBEsol+U single point with band energies (8 atoms, 252 k-points, bands at 135 k-points, spin-polarised): 27 s on 16 vCPUs (AMD EPYC).", "Our DFT code, PBEsol+U single point with band energies, 2 runs (8 atoms, 252 k-points, spin-polarised): 13 s (bands at 8 k-points) and 16 s (bands at 40 k-points) on 4 vCPUs (AMD EPYC).", "Our DFT code, PBEsol+U DFPT permittivity and Born charges with their ground state (8 atoms, 105 k-points, further k-points of its own for the field's response, spin-polarised): 27 s on 16 vCPUs (AMD EPYC).", "phonopy, phonon spectrum and thermal properties from given force constants (8 atoms): 3 s on 4 vCPUs (AMD EPYC).", "phonopy, phonon density of states from given force constants (8 atoms): 2 s on 4 vCPUs (AMD EPYC).", "Together these used 18 vCPU-hours."]}}